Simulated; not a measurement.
{"step": "cyclo[CCHCHCHCH]* → cyclo[CCCHCHCH]* + H*", "covered_by": "Si*, 15 in the cell, or 13.0 a nm²", "face": "NiSi(111)", "about": "Part of a network of reactions for the thermal atomic layer deposition of NiSi on itself. The slab was cut from the crystal at rev-vdW-DF2's lattice (a = 5.156, b = 3.364, c = 5.600 Å), and is 8.2 Å thick, with its lowest 57% of atoms held and Ni and Si outermost. In rev-vdW-DF2 it had the lowest surface energy, by only 1 to 3%, of 39 endings of 9 low-index faces that aren't polar, each in its smallest cell, at chemical potentials midway between those of the film's equilibria with its two neighbouring solids. In rev-vdW-DF2's tests of this slab with Cl, CO and an adatom, a finer k-mesh than the energies' moved an energy of adsorption by up to 0.01 eV (0.8%), a wider cell (where the site was the same) by 0.009 eV (0.7%), and more held layers by 0.03 eV (2.3%), where the percentages are of those energies' mean size.", "method": "Plane-wave PAW DFT in our DFT code. rev-vdW-DF2 made the structures and vibrations, from starts that learned potentials proposed, and r²SCAN+rVV10, optB88-vdW and RPBE are single points on those structures. optB88-vdW is close kin to rev-vdW-DF2, so their agreement shows little. RPBE has no dispersion, so it binds large fragments too weakly, to the slab and to each other. A star marks what is adsorbed. Energies are electronic, with no zero-point energy unless they say so. PET-MAD ran with D3 dispersion. The slab is Ni42Si48, with its lowest 51 atoms held, in a cell of 1.16 nm² by 27.5 Å, with a dipole correction. Its k-mesh is 2×2 shifted for structures and 3×3 shifted for energies, which are extrapolated from a Gaussian smearing of 0.2 eV. Each energy had a search for lower electronic states. rev-vdW-DF2's also tested for a magnet, and the other methods have spin only where it found one. In a bond or a structure the slab's atoms are marked (s) and the layer's (l), and z is from the slab's highest atom under the layer alone. Atoms count as bonded within 1.22 times the sum of their covalent radii plus 0.1 Å, and hollows of different stacking aren't told apart. Wavenumbers are with the slab held still, so by the reduced mass the stretch of a bond to one of its atoms is too low, by up to about half where that atom is much the lighter. The layer is held still too, so the stretch of a heavy atom's bond to one of its light atoms can be several times too low. The layer serves as the surface. Its atoms stay near their places in the lowest arrangement found in which all touch the slab, and none of the slab's moves by over about 1.8 Å. Each energy is taken against that layer alone. Whatever the equation names is added to the whole layer. Whether such a layer would form, or last at a process's temperature, isn't tested here. Each reactant and product is at its lowest found, in a cell of its own with the whole layer.", "the_layer_alone_in_rev-vdW-DF2": {"copies_by_their_bonds": {"Si to 2 Si": 6, "Si to 2 Ni and 1 Si": 3, "Si to 1 Ni and 2 Si": 3, "Si to 1 Ni and 1 Si": 3}, "contacts_of_bonding_length_between_copies": {"Si–Si": 21}}, "search": "The learned potential PET-MAD began 18 scans and 40 guesses with the bonds half made, and refined the lowest. DFT tried 2 of its lowest paths, and a lower one may exist. Moves between sites are taken to be faster than the step.", "known_errors": ["Against 15 barriers of small molecules on Ru, Rh, Ir and NiAl, derived from measurements (three are those of functionals that match molecular beams, one of them RPBE), the mean absolute error was 0.41 eV (46% of the mean size) in rev-vdW-DF2, 0.50 (55%) in r²SCAN+rVV10, 0.35 (39%) in optB88-vdW and 0.16 (18%) in RPBE. On average rev-vdW-DF2 put the 7 from the gas 0.56 eV (77%) too low, the 5 splittings on the surface 0.29 eV (31%) too low and the 3 recombinations 0.28 eV (22%) too high. In rev-vdW-DF2, 29 differences between them of over 0.2 eV (0.87 on average) were 58% off, and 86% had the right sign. So rev-vdW-DF2 missed our pass mark (0.2 eV and 25%, with differences under 50% off and 85% right in sign). RPBE met it. Trends between faces are barely tested. No measured case had a halogen, a precursor or a large ligand, or was on Mo or a silicide.", "That check is of clean faces. Among spectators only two values were checked, water's binding among O on Ru and CO's barrier to burning among O on Rh (with 0.44 of a layer, against the measured 0.5), and the mean absolute error was 0.18 eV (20% of the mean size) in rev-vdW-DF2, 0.33 (37%) in r²SCAN+rVV10, 0.18 (21%) in optB88-vdW and 0.27 (30%) in RPBE. These are too few for a pass.", "A lower arrangement may exist. A fragment that is no step's reactant has seldom had such a start.", "Of 161 random states and tops on covered faces, a search twice as long from another seed found one lower by over 0.1 eV for 29 (18%), by 1.12 eV at most, and only a higher one for 25. It found one for 1 of the 2 that had none.", "In 14 random cases with no spin in the narrower cells, VASP's r²SCAN+rVV10 gave the saddles' heights over their two ends within 0.008 eV of this program's on average (1.0% of their mean size), and 0.04 eV at worst."], "outcome": "The top is a saddle that was converged on DFT's forces, with a negative curvature along its mode. DFT relaxations from its two sides gave the structures before and after it. Those could stop at 0.05 eV/Å, so either may be a shelf and no true minimum.", "top_above_the_reactants_eV": {"covered": {"rev-vdW-DF2": 1.13, "r²SCAN+rVV10": 1.24, "optB88-vdW": 1.18, "RPBE": 1.21, "range": "0.11 eV, 9% of their mean size (0.11 eV without RPBE)"}, "clean": {"rev-vdW-DF2": 0.87, "r²SCAN+rVV10": 0.93, "optB88-vdW": 0.92, "RPBE": 0.88}}, "top_above_the_products_eV": {"covered": {"rev-vdW-DF2": 1.6, "r²SCAN+rVV10": 1.8, "optB88-vdW": 1.7, "RPBE": 1.62, "range": "0.20 eV, 12% of their mean size (0.20 eV without RPBE)"}, "clean": {"rev-vdW-DF2": 1.38, "r²SCAN+rVV10": 1.52, "optB88-vdW": 1.45, "RPBE": 1.43}}, "reaction_energy_eV": {"covered": {"rev-vdW-DF2": -0.47, "r²SCAN+rVV10": -0.57, "optB88-vdW": -0.52, "RPBE": -0.4, "range": "0.17 eV, 35% of their mean size (0.10 eV without RPBE)", "signs": "agree"}, "clean": {"rev-vdW-DF2": -0.51, "r²SCAN+rVV10": -0.6, "optB88-vdW": -0.53, "RPBE": -0.54}}, "rise_of_the_top_from_the_clean_face_eV": {"rev-vdW-DF2": 0.54, "r²SCAN+rVV10": 0.87, "optB88-vdW": 0.44, "RPBE": 0.65, "range": "0.43 eV, 69% of their mean size (0.43 eV without RPBE)", "signs": "agree"}, "rates": {"about": "By transition-state theory, at kT/h over the highest in free energy of the top and the two sides, with no tunnelling, diffusion or count of equivalent paths. Where two fragments meet, a constant is per site, and is to be multiplied by both coverages. The adsorbate's atoms vibrate harmonically on a rigid slab, with imaginary modes and those under 50 cm⁻¹ raised to that, which understates the entropy of what is loosely bound. They leave out the layer's own vibrations and the entropy of its arrangements.", "°C": [200, 300, 400], "forward": {"rev-vdW-DF2_zero_point_change_to_the_top_eV": -0.19, "rev-vdW-DF2_prefactor_over_the_top_at_300_°C_per_s": "6.2e+12", "log10_rate_constant_per_s": {"rev-vdW-DF2": [2.8, 4.6, 5.9], "r²SCAN+rVV10": [1.6, 3.6, 5.1], "optB88-vdW": [2.2, 4.1, 5.5], "RPBE": [1.8, 3.8, 5.2], "range": [1.2, 1.0, 0.8], "range_without_RPBE": [1.2, 1.0, 0.8]}}, "backward": {"rev-vdW-DF2_zero_point_change_to_the_top_eV": -0.1, "rev-vdW-DF2_prefactor_over_the_top_at_300_°C_per_s": "8.5e+12", "log10_rate_constant_per_s": {"rev-vdW-DF2": [-3.1, -0.3, 1.7], "r²SCAN+rVV10": [-5.3, -2.0, 0.2], "optB88-vdW": [-4.1, -1.1, 1.0], "RPBE": [-3.3, -0.4, 1.6], "range": [2.2, 1.7, 1.5], "range_without_RPBE": [2.2, 1.7, 1.5]}}}, "in_rev-vdW-DF2": {"apart": {"cyclo[CCHCHCHCH]*": "C to 1 Si (×2)", "cyclo[CCCHCHCH]*": "C to 2 Si; C to 1 Si", "H*": "H to 1 Si"}, "along_the_path": {"before": {"eV_against_the_top_on_the_structures_mesh": -0.97, "parting_C8–H9_Å": 1.11, "bonded": "C to 1 Si (×2)"}, "top": {"eV_against_the_top_on_the_structures_mesh": 0.0, "parting_C8–H9_Å": 1.57, "bonded": "C to 2 Si; C to 1 Si; H to 1 Si"}, "after": {"eV_against_the_top_on_the_structures_mesh": -1.51, "parting_C8–H9_Å": 3.89, "bonded": "C to 2 Si; C to 1 Si; H to 1 Si"}}, "at_the_top": {"bonds_to_the_slab_Å": {"C1–Si(l)": [1.94, 2.04], "C8–Si(l)": [1.9], "H9–Si(l)": [1.89]}, "own_bonds_Å": {"C1–C2": 1.46, "C2–H3": 1.09, "C2–C4": 1.39, "C4–H5": 1.09, "C4–C6": 1.41, "C6–H7": 1.09, "C1–C8": 1.53, "C6–C8": 1.42}, "bader_charge_e": -1.83, "bader_charges_e": {"C1": -1.11, "C2": -0.05, "H3": 0.04, "C4": -0.02, "H5": 0.04, "C6": -0.02, "H7": 0.04, "C8": -0.69, "H9": -0.06}, "work_function_eV": {"the_layer_alone": 4.43, "with_it": 4.05}, "wavenumbers_cm-1": "1309i 89 150 203 268 304 347 559 647 733 788 809 840 885 903 924 978 1063 1075 1093 1178 1306 1390 1443 3096 3103 3128", "structure_Å": "C1 0.00 0.00 2.89; C2 0.61 -0.24 4.20; H3 1.64 -0.57 4.34; C4 -0.32 0.02 5.20; H5 -0.14 -0.10 6.27; C6 -1.52 0.46 4.62; H7 -2.42 0.74 5.17; C8 -1.40 0.53 3.21; H9 -1.62 2.06 2.93; Si(l) 0.32 -1.68 1.80; Si(l) 1.12 0.94 1.62; Si(l) -2.76 0.18 1.92; Si(l) -1.81 3.79 2.18"}}, "doubts": ["Some of these results are doubtful; see the notes after them."], "notes_on_the_results": {"doubts": ["In rev-vdW-DF2 1 of 5 starts of cyclo[CCCHCHCH]* on the clean face didn't stay as they were. The lowest of those moved an atom of the surface by 1.6 Å, 0.71 eV above the given state."]}, "run_times": ["a search for a fragment's layers with the learned potential PET-MAD (111 atoms): 1,681 s on 16 vCPUs (AMD EPYC).", "anneals by molecular dynamics, and relaxations with a learned potential, and not DFT (105 atoms): 44 s on one shared H100.", "relaxations with a learned potential, and not DFT (105 atoms): 4 s on one shared H100.", "rev-vdW-DF2 relaxation of a slab in our DFT code, 4 runs (105 atoms): 53 to 124 s each on 16 vCPUs (AMD EPYC, Intel Xeon).", "rev-vdW-DF2 single point on a slab in our DFT code, with a search for lower electronic states, 4 runs (105 to 114 atoms): 46 to 740 s each on 16 vCPUs (AMD EPYC, Intel Xeon).", "a search for a fragment's poses with the learned potential PET-MAD (114 atoms): 1,415 s on 16 vCPUs (Intel Xeon).", "a search for a step's saddles with the learned potential PET-MAD (114 atoms): 914 s on 16 vCPUs (Intel Xeon).", "rev-vdW-DF2 search for a saddle and its ends in our DFT code, with the learned potential PET-MAD choosing the steps (114 atoms): 832 s on 16 vCPUs (AMD EPYC).", "r²SCAN+rVV10 single point on a slab in our DFT code, with a search for lower electronic states, 2 runs (105 to 114 atoms): 355 to 480 s each on 16 vCPUs (Intel Xeon).", "optB88-vdW single point on a slab in our DFT code, with a search for lower electronic states, 2 runs (105 to 114 atoms): 111 to 218 s each on 16 vCPUs (Intel Xeon).", "RPBE single point on a slab in our DFT code, with a search for lower electronic states, 2 runs (105 to 114 atoms): 45 to 66 s each on 16 vCPUs (AMD EPYC, Intel Xeon).", "rev-vdW-DF2 force constants of an adsorbate by finite differences in our DFT code, 2 runs (114 atoms): 550 to 1,945 s each on 16 vCPUs (AMD EPYC, Intel Xeon)."]}